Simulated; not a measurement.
{"formula": "Ba2GeSi", "space_group": "Amm2", "property": "electric field gradients and quadrupole couplings", "method": {"name": "r²SCAN", "program": "dft", "known_error": "In our tests on 74 crystals, 83 quadrupole couplings of various elements lay typically 10% from the measured ones, and within 25% four times in five, though small ones can be far off."}, "notes": ["The gradients are for atoms at rest. Vzz is the tensor's principal value of largest size. A coupling is the size of eQVzz/h, for the isotope's tabulated quadrupole moment Q (Stone, IAEA, INDC(NDS)-0833, 2021). A site's number counts its element's sites in the structure's order."], "caution": "Some of these results are doubtful; see the notes after them.", "structure": {"cell": {"a": 7.196, "b": 5.107, "c": 14.099}, "sites": [["Ba", "2a", 0, 0, 0], ["Ba", "2a", 0, 0, 0.2755], ["Ba", "2b", 0.5, 0, 0.1036], ["Ba", "2b", 0.5, 0, 0.8263], ["Ge", "4c", 0.3194, 0, 0.4671], ["Si", "4c", 0.1705, 0, 0.6349]], "relaxed_in": "r²SCAN", "starting_structure": "a calculated one from the Alexandria database"}, "values": {"sites": {"Ba1": {"Vzz_1e21_V_per_m2": 14.6, "asymmetry": 0.25, "Vzz_axis": "along c", "isotope": "137Ba", "quadrupole_coupling_size_MHz": 83.1, "highest_NQR_line_MHz": 42.0}, "Ba2": {"Vzz_1e21_V_per_m2": -4.87, "asymmetry": 0.84, "Vzz_axis": "along a", "isotope": "137Ba", "quadrupole_coupling_size_MHz": 27.8, "highest_NQR_line_MHz": 15.4}, "Ba3": {"Vzz_1e21_V_per_m2": 14.3, "asymmetry": 0.18, "Vzz_axis": "along c", "isotope": "137Ba", "quadrupole_coupling_size_MHz": 81.9, "highest_NQR_line_MHz": 41.1}, "Ba4": {"Vzz_1e21_V_per_m2": 5.59, "asymmetry": 0.87, "Vzz_axis": "along b", "isotope": "137Ba", "quadrupole_coupling_size_MHz": 31.9, "highest_NQR_line_MHz": 17.9}, "Ge": {"Vzz_1e21_V_per_m2": -9.72, "asymmetry": 0.73, "isotope": "73Ge", "quadrupole_coupling_size_MHz": 46.1, "highest_NQR_line_MHz": 7.33}, "Si": {"Vzz_1e21_V_per_m2": 3.09, "asymmetry": 0.93}}}, "ground_state": {"method": "r²SCAN", "program": "dft", "energy_above_hull_meV_per_atom": 17, "magnetic_order": "none"}, "notes_on_the_results": {"notes": ["At Ge and Si, a coarser mesh of k-points may change the gradient by up to a quarter, or by 0.04 × 10²¹ V/m² where it is small.", "Where the asymmetry is near 1, Vzz's sign and axis say little.", "The remaining notes are on the crystal's structure and ground state.", "Another structure of this formula, one from OQMD in space group Amm2 too but with its atoms arranged differently, lies 10 meV per atom below the crystal."]}, "run_times": {"this_property": ["r²SCAN single point with electric field gradients, 2 runs (8 atoms): 10 s (756 k-points) and 22 s (1,536 k-points) on 16 vCPUs (AMD EPYC)."]}}